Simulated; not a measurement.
{"formula": "Y3IrAg", "space_group": "Fmmm", "property": "optical response and colour of a metal", "method": {"name": "r²SCAN", "program": "dft", "known_error": "In our tests on 21 metals, its reflectance near 633 nm missed the measured one by 4 percentage points in the median, but by 19 to 28 in copper, TiN and AuAl₂, and in an earlier test by 38 in VN."}, "notes": ["The spectrum is that of independent particles, without local fields or spin–orbit coupling. The free electrons' damping isn't calculated, but taken as 0.1 eV. The transitions between bands are smeared by 0.1 eV, and their lifetimes, which would smooth peaks and dips, are left out.", "A reflectance is a flat surface's at normal incidence, and the colour is that of its mirror reflection in daylight. They and ε are means over polarisations. The film is free-standing and has that mean ε, and the sunlight is AM1.5G. The sphere is far smaller than the wavelength, and a value for a range is a mean over photon energy.", "r²SCAN puts the filled d bands of Ag too high, so any transitions from them begin too low, in a true metal by some tenths of an eV.", "The lowest plasmon is taken as the first energy at which ε₁ rises through zero with an ε₂ under 2, or under 5 if that zero is sharp. The strongest peak of energy loss can lie far higher. Over 8 eV ε₁ often grazes zero, so the plasmon can be many eV wide, and another zero could have counted. Its energy hasn't been tested against measurement."], "values": {"unscreened_plasma_energy_of_free_electrons_eV": 2.56, "least_unscreened_plasma_energy_over_polarisations_eV": 2.33, "polarisation_of_plasmon_and_onset": "along c", "lowest_plasmon_eV": 12.22, "interband_onset_eV": null, "reflectance_percent": {"450 nm": 43, "550 nm": 51, "633 nm": 55, "650 nm": 56}, "permittivity_at_633_nm": {"ε1": -4.1, "ε2": 16}, "interband_ε2": {"0.5 eV": 76, "0.75 eV": 41, "1 eV": 32, "1.25 eV": 29, "1.5 eV": 25, "2 eV": 15, "3 eV": 9.3, "5 eV": 8.0}, "plasmonic_quality_−ε1/ε2_at_633_nm": 0.26, "colour_CIELAB": {"L*": 77, "a*": 2, "b*": 8, "C*": 9}, "sunlight_absorbed_by_an_opaque_piece_percent": 44, "daylight_through_a_10_nm_film_percent": 34, "width_of_hyperbolic_range_eV": 0.0, "absorption_of_a_small_sphere_in_water_um2_per_um3": {"400 to 700 nm": 22, "700 to 1350 nm": 5.7}, "mean_interband_ε2_from_800_to_2500_nm": 37}, "structure": {"cell": {"a": 6.367, "b": 9.654, "c": 15.931}, "sites": [["Y", "8i", 0, 0, 0.1979], ["Y", "16m", 0, 0.1876, 0.3946], ["Ir", "8f", 0.25, 0.25, 0.25], ["Ag", "8g", 0.2079, 0, 0]], "relaxed_in": "r²SCAN", "starting_structure": "a calculated one from the Alexandria database"}, "ground_state": {"method": "r²SCAN", "program": "dft", "energy_above_hull_meV_per_atom": 59, "magnetic_order": "none"}, "notes_on_the_results": {"notes": ["The free electrons' plasma energy is 2.56 eV (2.6 along a, 2.3 along b and 2.7 along c). The plasmon is given for light polarised along c, where the crystal conducts best. That polarisation's ε₁ first rises through zero at 2.51 eV, but with an ε₂ of 8.4 that is too damped to count as a plasmon. The lowest zero that is sharp, or has little loss, is the plasmon at 12.22 eV.", "For light polarised along c, the ε₂ of the transitions between bands is already over 1 at 0.3 eV, the lowest energy that is looked at, so no onset is given. A clear window, in which it stays under 1 just above the plasmon, is looked for only where the plasmon lies under 5 eV.", "At 633 nm, depending on the polarisation, it reflects 57% along a, 51% along b and 59% along c, a contrast of 8 points.", "The absorption of a small sphere of it in water has no strong, clear peak between 0.5 and 5 eV, but rises to 66 μm² per μm³ by 5 eV. The sphere's plasmon needs ε₁ near −3.5 and a small ε₂.", "From 2.52 eV to 4.67 eV, ε₁ is negative for one polarisation and positive for another, and that is the widest of several such stretches. But to count as hyperbolic it has to be larger in size than ε₂ in both, and no such range is 0.05 eV wide. Within that stretch it comes nearest at 3.24 eV, where ε is −2.7 + 9.4i along a, 1.2 + 8.3i along b and 3.0 + 9.0i along c.", "The remaining notes are on the crystal's structure and ground state.", "The crystal's relaxation began in space group C2/m with 10 atoms in the primitive cell, and ended within 0.03 Å of the higher symmetry of space group Fmmm."]}, "run_times": {"this_property": ["r²SCAN single point with independent-particle optics (10 atoms, 240 k-points, 120-point k-mesh for the optics, 179 bands, k·p interpolation between the k-points): 2.8 min on 4 vCPUs (AMD EPYC)."]}}